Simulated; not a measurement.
{"formula": "MnO2", "space_group": "P4_2/mnm", "property": "vacancy", "of": {"defect": "Mn vacancy", "charge": 0}, "method": {"name": "r²SCAN+U (U = 1.7 eV on Mn) supercell, relaxed in a fixed cell", "program": "dft", "known_error": ""}, "notes": ["It is in an antiferromagnetic supercell of 96 atoms that repeats every 10.5 Å.", "With a U, the energy of elemental Mn has a shift that is fitted to measured formation enthalpies.", "In the compound the chemical potential of Mn is at most its element's, and wherever it is lower, the vacancy costs less by as much.", "Only the neutral defect was calculated, though in a crystal with a gap a charged one may cost less.", "The remaining notes are on the crystal's structure and ground state.", "In our tests on oxides, the gap in r²SCAN with a U missed measured ones by 0.5 eV on average, and was about as often too wide as too narrow.", "r²SCAN+U can choose the wrong magnetic order, or give one to a crystal that really has none."], "structure": {"cell": {"a": 4.387, "c": 2.88}, "sites": [["Mn", "2a", 0, 0, 0], ["O", "4f", 0.3052, 0.3052, 0]], "relaxed_in": "r²SCAN+U (U = 1.7 eV on Mn)", "starting_structure": "a measured one from the Crystallography Open Database"}, "values": {"formation_energy_with_its_atom_put_in_its_element_eV": 10.53, "element_as": "Mn's fitted energy", "change_of_net_moment_muB": 3.0}, "ground_state": {"method": "r²SCAN+U", "program": "dft", "energy_above_hull_meV_per_atom": 0, "magnetic_order": "antiferromagnetic"}, "notes_on_the_results": {"notes": ["Relaxing moves the nearest atoms: 6 O by between 1.04 Å inwards and 0.15 Å outwards. That counts only the distance from the site, and the whole move is up to 1.71 Å. The distances that shorten by 0.4 Å or more, to under 3.6 Å, are 1 O–O from 2.88 to 1.35 Å, 1 O–O from 2.67 to 1.50 Å, 1 Mn–O from 3.45 to 2.87 Å, 1 Mn–O from 4.49 to 2.90 Å, 1 Mn–O from 4.40 to 3.03 Å, 1 O–O from 3.76 to 2.50 Å and 2 more, which may include new bonds.", "The crystal's gap in r²SCAN+U is 0.72 eV, and the vacancy leaves no level deep in it, and no free electrons or holes.", "If Mn's charge in the crystal is +4, as was assumed, its vacancy leaves four holes. A U can hold them on single atoms, so relaxations were started with them on chosen atoms, and with none chosen. In the lowest, no single atom with a U takes up much of them. Every start ended in that state. No start put a lone hole on a single anion. Other placements may be lower.", "A learned potential (PET-OMat) gave DFT its first guess. It finds the crystal itself ready to distort, which may be its own error, so it didn't look for other minima, and one may be lower. Four further starting structures for DFT had a new bond between two of the vacancy's anions, or one anion moved into the empty site. One of the second kind gave the lowest form. Also relaxed: the same site from its first guess, 0.20 eV higher (its largest move is O's 0.08 Å); the same site from a starting structure with bonded anions, 0.47 eV higher (its largest move is O's 0.73 Å and its shortest new contact is O–O at 1.30 Å); the same site from a starting structure with bonded anions, 0.51 eV higher (its largest move is O's 1.00 Å and its shortest new contact is O–O at 1.30 Å); the same site from a starting structure with an anion in the empty site, 0.51 eV higher."]}, "run_times": {"this_property": ["The learned potential PET-OMat, relaxations of a supercell with a vacancy (95 atoms, 1 defect position): 70 s on 16 vCPUs (AMD EPYC).", "r²SCAN+U relaxation in a fixed cell, 16 runs (16 k-points, spin-polarised): from 95 s (96 atoms, 5 steps) to 21 min (95 atoms, 15 steps) on 16 vCPUs, summing to 2.5 h.", "r²SCAN+U single point, 2 runs (6 atoms, spin-polarised): 7 s (256 k-points) and 12 s (720 k-points) on 4 vCPUs (Intel Xeon).", "r²SCAN+U single point (95 atoms, 45 k-points, spin-polarised): 7.6 min on 16 vCPUs (Intel Xeon).", "Together these used 43 vCPU-hours.", "Its runs, timed or not, include those on the perfect crystal, but not any shared ones behind its element's energy."]}}